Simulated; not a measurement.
{"formula": "ScTiAg", "space_group": "P4/nmm", "property": "Bader charges", "method": {"name": "r²SCAN, with Bader's analysis of the density", "program": "our DFT code", "known_error": "In our tests on over 100 crystals, our DFT code's and VASP's mean charges of an element differed by 0.01 e in the median, and by about 0.3 e at most, in perchlorates, where our DFT code's match a calculation with all the electrons."}, "notes": ["A Bader charge is not an oxidation state: in a salt it's usually smaller, and in an alloy it also counts how the atoms share the space.", "Our own script averages the atoms' charges, and gives any maximum of the density on a bond between two like atoms of a non-metal or metalloid to those atoms.", "Electrons between the atoms, as in an electride, count as an atom's unless the density has a maximum there.", "The remaining notes are on the crystal's structure and ground state.", "r²SCAN can give a metal moments that are too large, or that the real one lacks, and can choose the wrong order."], "caution": "The crystal's structure or ground state is in some doubt; see the notes after the results.", "structure": {"origin_choice": 2, "cell": {"a": 3.508, "c": 9.432}, "sites": [["Sc", "2c", 0.25, 0.25, 0.2405], ["Ti", "2c", 0.25, 0.25, 0.5627], ["Ag", "2c", 0.25, 0.25, 0.918]], "relaxed_in": "r²SCAN", "starting_structure": "a calculated one from the Alexandria database"}, "values": {"mean_charges_e": {"Sc": 1.38, "Ti": -0.37, "Ag": -1.01}, "mean_basin_volumes_Å3": {"Sc": 12.7, "Ti": 21.2, "Ag": 24.2}}, "ground_state": {"method": "r²SCAN", "program": "our DFT code", "energy_above_hull_meV_per_atom": 60, "magnetic_order": "antiferromagnetic"}, "notes_on_the_results": {"notes": ["The remaining notes are on the crystal's structure and ground state.", "In its magnetic order, a distortion strains the crystal by up to 0.3%, which is averaged out in the structure that is given."]}, "run_times": {"this_property": ["Our DFT code, r²SCAN single point with Bader charges (12 atoms, 384 k-points, spin-polarised): 49 s on 16 vCPUs (AMD EPYC)."]}}